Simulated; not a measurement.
{"formula": "BaEr2ZnO5", "space_group": "Pnma", "property": "the electronic and static permittivities, Born charges and optical vibrations at Γ", "method": {"name": "the dielectric response, starting from the crystal as relaxed in revPBE+D3", "program": "our DFT code", "run_in": "revPBE+D3", "as_run": ["Our DFT code calculated the response to a field and the vibrations at Γ by perturbation theory in revPBE+D3, for the relaxed crystal."], "by_quantity": ["birefringence: revPBE+D3, of the electrons alone, at long wavelengths; in size", "refractive index: revPBE+D3, of the electrons alone, at long wavelengths"], "in_general": "Perturbation theory gives the electronic permittivity and, except in most magnets, the Born charges. Where it can't take the ground state's functional, another stands in. Harmonic vibrations give the ions' part. Against measurements, r²SCAN's electronic permittivity was typically 5% off (HSE06's 2%), at worst 31% high or 66% low, and the top frequency 3%. Across 120 crystals, r²SCAN's static permittivity was typically 4% off below 20, and 21% above. Our DFT code gives the electrons' response and force constants. A repeat uses VASP. Our own scripts take slopes where runs give only forces or Berry phases, impose symmetry and sum rules, find the modes, and apply Gonze and Lee's formulas.", "caveats": ["Our PAW files hold the 4f electrons of Er in the core, as those of a trivalent ion, so its 4f moments and levels are left out unless a method treats that shell by name."]}, "notes": ["Our DFT code calculated the response to a field and the vibrations at Γ by perturbation theory in revPBE+D3, for the relaxed crystal."], "values": {"electronic_permittivity": 4.5, "static_permittivity": 20.1, "refractive_index": 2.122, "birefringence": 0.024, "lowest_optical_vibration_at_Γ_in_cm⁻¹": 52, "highest_vibration_at_Γ_without_the_longitudinal_shift_in_cm⁻¹": 603, "highest_vibration_at_Γ_with_the_longitudinal_shift_in_cm⁻¹": 603}, "structure": {"cell": {"a": 12.247, "b": 5.677, "c": 7.021}, "sites": [["Ba", "4c", 0.1005, 0.25, 0.0789], ["Er", "4c", 0.2077, 0.25, 0.621], ["Er", "4c", 0.4256, 0.25, 0.9009], ["Zn", "4c", 0.349, 0.25, 0.3084], ["O", "4c", 0.3998, 0.25, 0.5772], ["O", "8d", 0.0652, 0.5007, 0.6646], ["O", "8d", 0.2241, -0.0004, 0.3609]], "relaxed_in": "revPBE+D3", "starting_structure": "a measured one from the Crystallography Open Database"}, "notes_on_the_results": {"notes": ["Electronic permittivity ε∞, with the ions held: 4.55 along a, 4.51 along b and 4.45 along c, with a mean of 4.50. Well below the gap and above the vibrations, the mean gives a refractive index of 2.122, and the birefringence is 0.024.", "Born charges in e, as means over directions, with their range over an element's sites: Ba +2.83, Er +3.69 to +3.83, Zn +2.07, O −2.51 to −2.44.", "Static permittivity, with the ions free and the cell held: 19.0 along a, 22.0 along b and 19.4 along c, with a mean of 20.1. Of the 15.6 that the ions add to the mean, 1.95 comes from the vibration at 263 cm⁻¹ (kinetic energy 77% O and 13% Er), 1.95 from that at 211 cm⁻¹ (86% O and 13% Zn) and 1.81 from that at 287 cm⁻¹ (79% O and 17% Zn). The lowest vibration that adds 0.1 or more is at 71 cm⁻¹ (68% Ba and 27% Er), and adds 0.20. The polar vibrations' mean frequency, weighted by what each adds and taken over inverse squares, is 161 cm⁻¹.", "Optical vibrations at Γ, without the longitudinal shift, run from 52 to 603 cm⁻¹, and number 105. The lowest one's kinetic energy is 54% Er, 19% Ba and 18% O, and the highest one's 99% O. With the field that a long polar wave brings, the polar vibrations reach 601 cm⁻¹ at most, so the highest frequency is still the 603 of one that isn't polar."]}, "run_times": {"this_calculation": ["Our DFT code, revPBE+D3 DFPT Γ-point phonons, permittivity and Born charges with their ground state (36 atoms, 24 k-points, 192-point k-mesh for the field's response in a reduced basis): 19 min on 16 vCPUs (Intel Xeon)."]}}